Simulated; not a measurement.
{"formula": "Mn2In2O7", "space_group": "Fd-3m", "property": "orbital make-up of the electronic states", "method": {"name": "r²SCAN+U (U = 1.7 eV on Mn), with Löwdin's projections of the states", "program": "our DFT code", "known_error": "In our tests on eleven compounds of Cr to Ni, VASP's U, which acts on other orbitals than our DFT code's, gave the d states 1 to 9 points more of the valence edge, in one made the lowest empty state another band's, and moved the d states' centre up by up to 0.4 eV and the anion's p down by up to 0.6 in the five where those were compared, while another choice of orbitals often changes a share by 10 to 60% of itself."}, "notes": ["Our DFT code projects the states on free atoms' orbitals, made orthogonal by Löwdin's method, and our own script averages over energy, so counts and shares are approximate.", "A shell's centre is the mean energy of the middle 80% of its filled states, over all its element's atoms, and its marks are the means around their 10% and 90% points. Its count includes its share of the bonds, so a formally empty shell has one too.", "What a shell has below the lowest energy that is counted, as in the 2s bands of N, O and F, is left out, so its count can be short.", "Energies are from the valence-band top, and states are counted down to −12 eV, or −17 for In 5s. A shell may have gaps between its marks, so its centre is a mean and needn't be a level. Weight in a distant band can pull a mark far out, and the centre too.", "The U lowers the filled states of the shell that it acts on and raises the empty ones, so these figures depend on its size.", "The shares of the highest filled and the lowest empty state are means over any states that are degenerate with them. Those within 0.3 eV can differ, since a flatter band nearby can outweigh that state.", "The rest of the states lies in shells that aren't named, such as most elements' outer s, or in no orbital, as between the atoms. Most metals' empty p shells aren't projected on, so their neighbours' counts and shares take in part of that weight.", "These states are calculated without spin–orbit coupling, which would split In 5p.", "The remaining notes are on the crystal's structure and ground state.", "In our tests on oxides, the gap in r²SCAN with a U missed measured ones by 0.5 eV on average, and was about as often too wide as too narrow.", "r²SCAN+U can choose the wrong magnetic order, or give one to a crystal that really has none."], "structure": {"origin_choice": 2, "cell": {"a": 9.734}, "sites": [["Mn", "16c", 0, 0, 0], ["In", "16d", 0.5, 0.5, 0.5], ["O", "8b", 0.375, 0.375, 0.375], ["O", "48f", 0.3309, 0.125, 0.125]], "relaxed_in": "r²SCAN+U (U = 1.7 eV on Mn)", "starting_structure": "a calculated one from the Materials Project"}, "values": {"filled_shells": {"Mn 3d": {"electrons_per_atom": 4.7, "centre_eV": -3.75, "lower_mark_eV": -5.8, "upper_mark_eV": -1.3}, "In 5s": {"electrons_per_atom": 0.5, "centre_eV": -5.28, "lower_mark_eV": -6.4, "upper_mark_eV": -2.8}, "In 5p": {"electrons_per_atom": 0.7, "centre_eV": -3.64, "lower_mark_eV": -5.5, "upper_mark_eV": -1.3}, "O 2p": {"electrons_per_atom": 4.9, "centre_eV": -2.77, "lower_mark_eV": -5.5, "upper_mark_eV": -0.6}}, "shares_within_0.3_eV_of_the_valence_band_top_percent": {"O 2p": 94, "Mn 3d": 4, "the rest": 2}, "shares_within_0.3_eV_of_the_conduction_band_bottom_percent": {"Mn 3d": 43, "In 5s": 35, "O 2p": 4, "In 5p": 2, "the rest": 16}, "shares_of_the_highest_filled_state_percent": {"O 2p": 99, "the rest": 1}, "shares_of_the_lowest_empty_state_percent": {"Mn 3d": 40, "In 5s": 40, "O 2p": 1, "the rest": 19}, "other_spins_edge_below_the_valence_band_top_eV": 0.0, "other_spins_edge_above_the_conduction_band_bottom_eV": 0.37, "top_and_bottom_have_opposite_spins": false}, "ground_state": {"method": "r²SCAN+U", "program": "our DFT code", "energy_above_hull_meV_per_atom": 0, "magnetic_order": "ferromagnetic"}, "run_times": {"this_property": ["Our DFT code, r²SCAN+U single point with density of states (22 atoms, 5×5×5 k-mesh, 10×10×10 k-mesh for the density of states, spin-polarised): 25 s on 16 vCPUs (Intel Xeon)."]}}